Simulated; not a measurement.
{"formula": "K2Pa2S5", "space_group": "Cmce", "property": "Bader charges", "method": {"name": "r²SCAN+rVV10, with Bader's analysis of the density", "program": "our DFT code", "known_error": "In our tests on over 100 crystals, our DFT code's and VASP's mean charges of an element differed by 0.01 e in the median, and by about 0.3 e at most, in perchlorates, where our DFT code's match a calculation with all the electrons."}, "notes": ["A Bader charge is not an oxidation state: in a salt it's usually smaller, and in an alloy it also counts how the atoms share the space.", "Our own script averages the atoms' charges, and gives any maximum of the density on a bond between two like atoms of a non-metal or metalloid to those atoms.", "The values leave out spin–orbit coupling.", "The remaining notes are on the crystal's structure and ground state.", "Few compounds of Pa have been made, so a missing competing phase is likelier than usual.", "A partly filled 5f shell has several states in r²SCAN, and a calculation can end in one that is up to 0.1 eV per atom above the lowest, with another gap and another ranking of the magnetic orders.", "r²SCAN puts the filled 5f levels of protactinium too high and the empty ones too low, so the real gap may be much wider than r²SCAN's.", "The ground state's two gaps alone don't show whether spin–orbit coupling has inverted the bands.", "r²SCAN+rVV10 can choose the wrong magnetic order, or give one to a crystal that really has none."], "caution": "The crystal's structure or ground state is in some doubt; see the notes after the results.", "values": {"mean_charges_e": {"K": 0.81, "Pa": 2.16, "S": -1.19}, "mean_basin_volumes_Å3": {"K": 20.8, "Pa": 19.0, "S": 28.2}}, "structure": {"cell": {"a": 15.268, "b": 7.602, "c": 7.606}, "sites": [["K", "8d", 0.2069, 0, 0], ["Pa", "8f", 0, 0.1594, 0.3405], ["S", "4a", 0, 0, 0], ["S", "16g", 0.114, 0.1468, 0.6465]], "relaxed_in": "r²SCAN+rVV10", "starting_structure": "a calculated one from the Alexandria database"}, "ground_state": {"method": "r²SCAN+rVV10", "program": "our DFT code", "energy_above_hull_meV_per_atom": 0, "magnetic_order": "ferromagnetic", "kind_of_order_is_decided_in_this_method": false}, "notes_on_the_results": {"notes": ["The remaining notes are on the crystal's structure and ground state.", "The ground state's moments on protactinium are the spins alone, without the orbital moments that spin–orbit coupling brings. The real moments on protactinium, and their order, may be quite different, or they may vanish.", "The magnetic order is undecided, since the lowest states are too close to rank with confidence."]}, "run_times": {"this_property": ["Our DFT code, r²SCAN+rVV10 single point with Bader charges (18 atoms, 144 k-points, spin-polarised): 84 s on 16 vCPUs (Intel Xeon)."]}}